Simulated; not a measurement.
{"step": "EtCpH* → (EtCp)* + H*", "abbreviations": {"EtCpH": "1-ethylcyclopentadiene, C7H10", "EtCp": "ethylcyclopentadienyl, C7H9"}, "face": "CoSi₂(111)", "about": "Part of a network of reactions for the thermal atomic layer deposition of CoSi2 on itself. The slab was cut from the crystal at rev-vdW-DF2's lattice (a = 5.349 Å), and is 10.7 Å thick, with its lowest 50% of atoms held and Si outermost. In rev-vdW-DF2 it had the lowest surface energy of 18 endings of 9 low-index faces that aren't polar, each in its smallest cell, at chemical potentials midway between those of the film's equilibria with its two neighbouring solids. In rev-vdW-DF2's tests of this slab with Cl, CO and an adatom, a finer k-mesh than the energies' moved an energy of adsorption by up to 0.02 eV (1.6%), a wider cell (where the site was the same) by 0.01 eV (1.2%), and more held layers by 0.09 eV (7.5%), where the percentages are of those energies' mean size.", "method": "Plane-wave PAW DFT in our DFT code. rev-vdW-DF2 made the structures and vibrations, from starts that learned potentials proposed, and r²SCAN+rVV10, optB88-vdW and RPBE are single points on those structures. optB88-vdW is close kin to rev-vdW-DF2, so their agreement shows little, and RPBE has no dispersion, so it binds large fragments too weakly. A star marks what is adsorbed. Each fragment is alone in its cell on a clean face, where a film that grows is crowded and rough. Energies are electronic, with no zero-point energy unless they say so. The slab is Co36Si72, with its lowest 54 atoms held, in a cell of 1.12 nm² by 30 Å, with a dipole correction. Its k-mesh is 2×2 shifted for structures and 3×3 shifted for energies, which are extrapolated from a Gaussian smearing of 0.2 eV. Each energy had a search for lower electronic states. rev-vdW-DF2's also tested for a magnet, and the other methods have spin only where it found one. Wavenumbers are with the slab held still, so by the reduced mass the stretch of a bond to one of its atoms is too low, by up to about half where that atom is much the lighter. Reactants and products are each at their lowest found, and apart, from runs that aren't among those timed here. Free molecules and solids were relaxed in rev-vdW-DF2 too, in cells and meshes of their own, and each method has one cutoff for them and the slab. Atoms count as bonded within 1.22 times the sum of their covalent radii plus 0.1 Å, and hollows of different stacking aren't told apart.", "search": "The learned potential PET-MAD began 18 scans and 40 guesses with the bonds half made, and refined the lowest, which it also tried at 24 other places. Another learned potential climbed from 32 copies of the lowest tops. DFT tried 4 of the lowest paths, and a lower one may exist. Moves between sites and conformers are taken to be faster than the step. One calculator jumped between all these structures, which is the likely cause of any warning on its trajectory's energy.", "known_errors": ["Against 15 barriers of small molecules on Ru, Rh, Ir and NiAl, derived from measurements (three are those of functionals that match molecular beams, one of them RPBE), the mean absolute error was 0.41 eV (46% of the mean size) in rev-vdW-DF2, 0.50 (55%) in r²SCAN+rVV10, 0.35 (39%) in optB88-vdW and 0.16 (18%) in RPBE. On average rev-vdW-DF2 put the 7 from the gas 0.56 eV (77%) too low, the 5 splittings on the surface 0.29 eV (31%) too low and the 3 recombinations 0.28 eV (22%) too high. In rev-vdW-DF2, 29 differences between them of over 0.2 eV (0.87 on average) were 58% off, and 86% had the right sign. So rev-vdW-DF2 missed our pass mark (0.2 eV and 25%, with differences under 50% off and 85% right in sign). RPBE met it. Trends between faces are barely tested. No measured case had a halogen, a precursor or a large ligand, or was on Mo or a silicide.", "A random 162 steps were searched again on PET-MAD alone, about three times as hard and from another seed. In rev-vdW-DF2 its top was over 0.1 eV lower (about 14% of a typical barrier) in 24, and that much higher in 11. Only 10 of the lower ones were converged saddles that lead to the products, and those were at most 0.5 eV lower.", "As a test of the program alone, VASP made r²SCAN+rVV10 single points on the same structures for 1099 steps of smaller fragments without spin. Its barriers differed from our DFT code's by a mean 0.004 eV (0.6% of their mean size), and by at most 0.03."], "outcome": "The top is a saddle that was converged on DFT's forces, with a negative curvature along its mode. DFT relaxations from its two sides gave the structures before and after it. Those could stop at 0.05 eV/Å, so either may be a shelf and no true minimum.", "top_above_the_reactants_eV": {"rev-vdW-DF2": 0.82, "r²SCAN+rVV10": 0.94, "optB88-vdW": 0.74, "RPBE": 0.49, "range": "0.45 eV, 60% of their mean size (0.20 eV without RPBE)"}, "top_above_the_free_molecule_eV": {"rev-vdW-DF2": -0.36, "r²SCAN+rVV10": -0.54, "optB88-vdW": -0.34, "RPBE": 0.83, "range": "1.37 eV, 265% of their mean size (0.20 eV without RPBE)", "signs": "differ, but only by RPBE's"}, "reaction_energy_eV": {"rev-vdW-DF2": 0.03, "r²SCAN+rVV10": -0.1, "optB88-vdW": 0.05, "RPBE": -0.13, "range": "0.18 eV, of values near zero (0.15 eV without RPBE)", "signs": "differ"}, "rates": {"about": "By transition-state theory, at kT/h over the highest in free energy of the top and the two sides, with no tunnelling, diffusion or count of equivalent paths. Where two fragments meet, a constant is per site, and is to be multiplied by both coverages. The adsorbate's atoms vibrate harmonically on a rigid slab, with imaginary modes and those under 50 cm⁻¹ raised to that, which understates the entropy of what is loosely bound.", "°C": [200, 300, 400], "forward": {"rev-vdW-DF2_zero_point_change_to_the_top_eV": -0.19, "rev-vdW-DF2_prefactor_over_the_top_at_300_°C_per_s": "3.1e+14", "log10_rate_constant_per_s": {"rev-vdW-DF2": [7.6, 8.9, 9.8], "r²SCAN+rVV10": [6.4, 7.9, 9.0], "optB88-vdW": [8.5, 9.6, 10.4], "RPBE": [11.1, 11.8, 12.3], "range": [4.7, 3.9, 3.3], "range_without_RPBE": [2.1, 1.7, 1.4]}}, "backward": {"rev-vdW-DF2_zero_point_change_to_the_top_eV": -0.05, "rev-vdW-DF2_prefactor_over_the_top_at_300_°C_per_s": "4.0e+13", "log10_rate_constant_per_s": {"rev-vdW-DF2": [5.5, 7.0, 8.0], "r²SCAN+rVV10": [3.0, 4.9, 6.2], "optB88-vdW": [6.7, 7.9, 8.8], "RPBE": [7.5, 8.6, 9.4], "range": [4.5, 3.7, 3.2], "range_without_RPBE": [3.7, 3.0, 2.6]}}, "from_the_gas": {"about": "Of an ideal gas that is trapped at every collision, and then either leaves or takes this step, on 15 sites a nm².", "collisions_per_site_and_s_at_10_Pa": [8300.0, 7600.0, 7000.0], "log10_chance_per_collision": {"rev-vdW-DF2": [-0.2, -0.7, -1.1], "r²SCAN+rVV10": [0.0, 0.0, -0.2], "optB88-vdW": [-0.3, -0.8, -1.2], "RPBE": [-12.5, -11.0, -10.0], "range": [12.5, 11.0, 9.8], "range_without_RPBE": [0.3, 0.8, 1.0]}}}, "in_rev-vdW-DF2": {"apart": {"EtCpH*": "C to 1 Si (×2); C to 1 Co (×2)", "(EtCp)*": "C to 1 Si; C to 1 Co and 1 Si (×2)", "H*": "H to 1 Co and 1 Si"}, "along_the_path": {"before": {"eV_against_the_top_on_the_structures_mesh": -0.53, "parting_C15–H17_Å": 1.1, "bonded": "C to 1 Si"}, "top": {"eV_against_the_top_on_the_structures_mesh": 0.0, "parting_C15–H17_Å": 1.39, "bonded": "C to 1 Si"}, "after": {"eV_against_the_top_on_the_structures_mesh": -0.56, "parting_C15–H17_Å": 2.65, "bonded": "C to 1 Si; H to 1 Co and 1 Si"}}, "at_the_top": {"bonds_to_the_slab_Å": {"C13–Si(s)": [2.01]}, "own_bonds_Å": {"C1–C5": 1.53, "C5–C8": 1.49, "C8–C9": 1.43, "C9–C11": 1.38, "C11–C13": 1.47, "C8–C15": 1.42, "C13–C15": 1.5, "C15–H17": 1.39}, "bader_charge_e": -0.31, "bader_charges_e": {"C1": 0.03, "C5": 0.04, "C8": -0.0, "C9": -0.04, "C11": -0.03, "C13": -0.49, "C15": -0.1}, "work_function_eV": {"clean": 5.15, "with_it": 4.25}, "largest_move_of_a_slab_atom_Å": 0.09, "wavenumbers_cm-1": "824i 32 51 67 91 96 152 196 237 269 342 404 560 565 630 737 770 783 820 877 897 910 941 952 977 1017 1046 1050 1069 1100 1184 1197 1231 1237 1324 1366 1375 1397 1423 1445 1449 1481 2824 2939 2958 3002 3008 3019 3067 3105 3124", "structure_Å": "C1 0.00 0.00 3.75; H2 0.65 -0.04 4.64; H3 0.59 0.41 2.92; H4 -0.82 0.71 3.95; C5 -0.56 -1.38 3.41; H6 -1.21 -1.30 2.51; H7 -1.23 -1.75 4.21; C8 0.45 -2.42 3.10; C9 0.23 -3.83 3.16; H10 -0.66 -4.30 3.57; C11 1.30 -4.49 2.60; H12 1.41 -5.57 2.50; C13 2.28 -3.53 2.08; H14 3.33 -3.66 2.38; C15 1.64 -2.20 2.36; H16 2.23 -1.28 2.40; H17 0.98 -1.97 1.16; Si(s) 2.32 -3.64 0.07"}}, "notes": ["In RPBE the reactant lies above the free molecule at this structure, so that method's rates here mean little.", "No barrier was sought between the gas and its adsorbed state."], "run_times": ["a search for a fragment's poses with the learned potential PET-MAD (125 atoms): 1,158 s on 16 vCPUs (AMD EPYC).", "a search for a step's saddles with the learned potential PET-MAD (125 atoms): 2,369 s on 16 vCPUs (Intel Xeon).", "rev-vdW-DF2 search for a saddle and its ends in our DFT code, with the learned potential PET-MAD choosing the steps, 2 runs (125 atoms): 524 to 962 s each on 16 vCPUs (AMD EPYC).", "rev-vdW-DF2 relaxation of a slab in our DFT code (108 atoms): 32 s on 16 vCPUs (AMD EPYC).", "rev-vdW-DF2 single point on a slab in our DFT code, with a search for lower electronic states, 3 runs (108 to 125 atoms): 27 to 418 s each on 16 vCPUs (AMD EPYC).", "r²SCAN+rVV10 single point on a slab in our DFT code, with a search for lower electronic states, 2 runs (108 to 125 atoms): 159 to 289 s each on 16 vCPUs (AMD EPYC, Intel Xeon).", "optB88-vdW single point on a slab in our DFT code, with a search for lower electronic states, 2 runs (108 to 125 atoms): 43 to 60 s each on 16 vCPUs (AMD EPYC).", "RPBE single point on a slab in our DFT code, with a search for lower electronic states, 2 runs (108 to 125 atoms): 38 to 44 s each on 16 vCPUs (AMD EPYC).", "searches for saddles and their ends with a learned potential, and not DFT (125 atoms): 8 s on one shared H100.", "rev-vdW-DF2 force constants of an adsorbate by finite differences in our DFT code, 3 runs (125 atoms): 703 to 908 s each on 16 vCPUs (AMD EPYC, Intel Xeon)."]}